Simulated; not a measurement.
{"film": "Ir", "face": "Ir(111)", "precursor": "Ir(EtCp)(cod)", "co_reactants": ["CH3CH(CH3)OH"], "abbreviations": {"EtCpH": "1-ethylcyclopentadiene, C7H10", "EtCp": "ethylcyclopentadienyl, C7H9", "cod": "1,5-cyclooctadiene, C8H12"}, "about": "A calculated cycle of thermal atomic layer deposition (ALD), in growth on one face of the film itself, so it says nothing of nucleation on another material. Its values are calculated, and use a measurement only where they say so. The precursor and the process may never have been tried, and volatility wasn't calculated. * marks an adsorbed species, (g) a gas and (s) a solid. Formulas show which atoms are joined, and no multiple bonds.", "caveat": "In rev-vdW-DF2's tests of this slab with Cl, CO and an adatom, a finer k-mesh than the energies' moved an energy of adsorption by up to 0.02 eV (1.0%), a wider cell (where the site was the same) by 0.05 eV (2.3%), and more held layers by 0.06 eV (2.9%), where the percentages are of those energies' mean size.", "series": ["Thermal ALD on Ir(111) with CH3CH(CH3)OH, in which the metal's precursor changes", "Thermal ALD on Ir(111) from Ir(EtCp)(cod), in which the co-reactant changes", "Thermal ALD from Ir(EtCp)(cod) and CH3CH(CH3)OH, in which the film or its face changes"], "conditions": "Ir(EtCp)(cod) at 10 Pa for 2 s, then CH3CH(CH3)OH at 100 Pa for 10 s, each followed by 5 s in vacuum.", "method": {"slab": "The slab was cut from the crystal at rev-vdW-DF2's lattice (a = 3.859 Å), and is 11.1 Å thick, with its lowest 67% of atoms held.", "dft": "Plane-wave PAW DFT in our DFT code. Each adsorbed fragment and each step was calculated alone on a slab about 11 to 14 Å wide. Learned potentials proposed poses and paths, and rev-vdW-DF2 gave the structures and the adsorbates' harmonic vibrations. r²SCAN+rVV10, optB88-vdW and RPBE are single points on those. optB88-vdW is close kin to rev-vdW-DF2, so their agreement shows little. RPBE has no dispersion, and can leave a molecule unbound on those structures, which acts as a false barrier to its landing, so its kinetics means little for bulky precursors.", "network": "The steps were listed by rule: the loss of each ligand, the scissions of small fragments, chosen transfers of H and of ligands, and the ways to volatile products. A step outside that list may be faster. A metal complex or silane that any of our cycles doses is taken only in the pose in which it lands, even where a step makes it on the face. Some have a form that is lower by 0.2 to about 2 eV, so such a step can be far too slow. A larger ligand breaks down only by the one or two routes that a rough search with the learned potential PET-MAD found easiest, and takes H in one order. That choice matters: for one Ru precursor, adding other cycles' carbon fragments cut the growth 7 to 600 times, and the precursor's own deposition thousands of times.", "rates": "Harmonic transition-state theory, on the adsorbates' own modes less a saddle's lowest, with those under 50 cm⁻¹ raised to that, and ideal gases with their full entropy. There's no tunnelling, and equivalent paths count once. Diffusion and a molecule's landing in its adsorbed state are assumed to have no barrier. An atom joins or leaves a solid, with no barrier, as a bare adatom. On a flat face a lone one usually lies well above the solid, so the last ligand may leave more easily at a real step or island. A metal atom can also do so with one of the face's O, as at a kink, and in a further run with one halogen. Either can give etching, which may or may not be real. Where DFT's layers of a compound film's own elements, or of Al or Zn, gather into islands, atoms also pass straight between those and the solids, which can speed etching as well as growth, though a step's values are a lone adatom's. Other atoms first have to leave theirs.", "simulation": "Our own mean-field rate equations, with 15 sites a nm² and nothing fitted to measurements, ran from the clean face for up to 100 cycles. Residues can go on building up for thousands, so even a growth that isn't marked as still changing may later fall, or stop. By-products never return, one with a metal, Si or B but no C or H leaves no faster than its vapour pressure in that functional allows (where it isn't also a reactant, and the calculated solids and 100 Pa of O2 can make it up; RPBE's is often many powers of ten above the others', and can give false etching), and the face keeps its structure. In a cycle, residues stay on top and block the face, and a solid that their chemical potentials favour is only noted. The precursor was also run by itself, on the steps that all its cycles on this face share, and once more with its metal's carbides, nitrides, oxides and phosphides free to grow and one atomic layer of the film within reach. Any carbon of its own can also become graphite, with no barrier, in a third such run, and in no other. In those three its own O, and its N except on a nitride, are crowded as its other fragments are. No other solid has a surface of its own, so the model can miss the growth of an oxide that ends a real window. The cycles ended sooner only where they repeated exactly, or were very slow to integrate. Any others are marked as still changing if their deposit varied by over 5% plus 0.005 atoms a nm² in the last 30, unless they swing. A swing's mean can depend on the time steps. Bare foreign adatoms that are under 1e-20 a site name no solid, unless the face also holds islands of them, or bare carbon chains.", "crowding": "A fragment's binding weakens as in DFT's layers of it, or of one with the same two or more atoms other than H, and steeply beyond the densest, which a small cell can make too sharp for a large ligand. Any other, and NH3, is raised by the layer's spreading pressure times its van der Waals footprint, and if it's volatile by at most its binding. Any attraction in DFT's layers is left out, unless single atoms gather into islands. A gas with a calculated vapour pressure counts as volatile above 1e-4 Pa, a sharp switch that can itself start or stop the growth. Only this cycle's own layers lend their curves, so another cycle on this face may crowd the same fragment differently. A molecule that may lie on top of the layer takes almost no room, so one that evaporates slowly can pile up past a layer. A metal complex's saddle is raised as its reactants are, and any other by the mean of its two sides. There are no hydrogen bonds between unlike species, so NH3 and H2O are hindered too much. In 5678 of our rev-vdW-DF2 calculations of a fragment or a saddle in a layer of another, made after this rule was chosen, the mean rise was 0.52 eV, and 0.80 eV by this rule, whose mean error was 0.50 eV (77% of the rises' mean size). 40% of those layers were of O, CO, Cl or F, and 75% on pure metals. A full layer can jam, since a step's products need their whole size in it, which can give a false lack of growth. Growth can be very sensitive to those sizes: making one residue 7% smaller cut one cycle's a hundredfold, and giving fragments that differ only in H their own sizes, in place of one, moved some onsets by over 200 K, in several functionals alike. The model also assumes that H crowds only H, that bare metal atoms crowd only each other, that a co-reactant's own O, N, halogen, Si, B, Al or Zn species crowd only each other (but for O beside a halide or oxide precursor), and that all the rest crowd each other. In DFT's layers those groups do crowd each other. The assumption stands in for a real layer's defects and for reactions on top of it, so the groups' amounts can add up to more than a real face holds. One further run has a single group. Where a layer was calculated in two cells, and its lone fragment binds more strongly in the wider one than in the narrower, that gain is left out, as is any smaller repulsion."}, "checks_against_measurements": ["This model missed our pass mark against published processes (70% of each outcome right, and temperatures within 50 K, better than guessing their median and 75% in order). So did an earlier version, whose cases guided its changes. It ran at its own doses, on flat faces, and is fitted to no case, but wasn't built blind to any. Growth counted, self-limited or not, at any temperature that the paper tried, unless one foreign solid stayed favoured. The figures are rev-vdW-DF2's. Its new cases are too few for a pass. Of 6 processes that grew the metal, it grew it in 3, but all of those are just old cases with one more dose. In 6 that grew an oxide or a nitride, it grew no metal, but nothing else either. For 7 precursors, its temperatures of decomposition were a mean 219 K from the published ones (42% of the absolute temperature; +162 K with its sign), or 120 K (23%; +40 K) if their carbon can become graphite, against 85 K for guessing their median. Many of the published ones are only upper bounds, and one is disputed. On the old cases, which are no test of the changes, it grew the metal in 19 of the 24 that did (RPBE in 4, and rev-vdW-DF2 in 2 if every adsorbate crowds every other), and wrongly in 3 of the 11 that didn't. It was off by 78 K (16%; +58 K) in 18 lowest reported temperatures of growth, against 47 K for guessing, and by 267 K (50%; +255 K) in 8 of decomposition, or 126 K (24%; +37 K) with graphite, against 86 K. Temperatures outside 50 to 650 °C count as those ends, and without graphite 9 of the 15 precursors didn't decompose below 650 °C. Most of the processes that grew the metal burn the ligands of Ru, Rh or Ir, and none confirms the model's growth from a chloride, or of a silicide or an aluminide.", "Against the tabulated enthalpies of 26 whole reactions of 12 precursors (halides, carbonyls and RuO₄), for each molecule of precursor, the mean absolute error was 1.57 eV (47% of the mean size) in rev-vdW-DF2, 1.59 (47%) in r²SCAN+rVV10, 1.94 (57%) in optB88-vdW and 1.76 (52%) in RPBE. Every one was too far uphill in every method, so the methods' spread doesn't show this error. VASP repeated three of them in all but RPBE, and was a further 0.05 to 0.36 eV uphill (2% to 13% of the error). In rev-vdW-DF2, 93 differences between them of over 0.3 eV (5.1 on average) were 15% off, and 95% had the right sign. So rev-vdW-DF2 missed our pass mark (0.5 eV and 15%). For 3 that burn two precursors' ligands, the mean absolute error was 5.53 eV (8.9% of the mean size) in rev-vdW-DF2, 4.46 (7.1%) in r²SCAN+rVV10, 5.67 (9.1%) in optB88-vdW and 4.88 (7.8%) in RPBE. So rev-vdW-DF2 missed our pass mark (the same).", "Against 15 barriers of small molecules on Ru, Rh, Ir and NiAl, derived from measurements (three are those of functionals that match molecular beams, one of them RPBE), the mean absolute error was 0.41 eV (46% of the mean size) in rev-vdW-DF2, 0.50 (55%) in r²SCAN+rVV10, 0.35 (39%) in optB88-vdW and 0.16 (18%) in RPBE. On average rev-vdW-DF2 put the 7 from the gas 0.56 eV (77%) too low, the 5 splittings on the surface 0.29 eV (31%) too low and the 3 recombinations 0.28 eV (22%) too high. In rev-vdW-DF2, 29 differences between them of over 0.2 eV (0.87 on average) were 58% off, and 86% had the right sign. So rev-vdW-DF2 missed our pass mark (0.2 eV and 25%, with differences under 50% off and 85% right in sign). RPBE met it. Trends between faces are barely tested. No measured case had a halogen, a precursor or a large ligand, or was on Mo or a silicide.", "Against 9 binding energies of H, O and small molecules on Ru, Rh and Ir, derived from measurements, the mean absolute error was 0.33 eV (29% of the mean size) in rev-vdW-DF2, 0.49 (43%) in r²SCAN+rVV10, 0.33 (29%) in optB88-vdW and 0.29 (25%) in RPBE. In rev-vdW-DF2, all of them were too strong. RPBE's error is mostly that of NH₃ and two alkanes, which it binds too weakly or not at all. In rev-vdW-DF2, 7 differences between them of over 0.2 eV (0.61 on average) were 25% off, and 100% had the right sign. So rev-vdW-DF2 missed our pass mark (0.2 eV and 25%, with differences under 50% off and 85% right in sign). Trends between faces are barely tested. No measured case had a halogen, a precursor or a large ligand, or was on Mo or a compound."], "this_network": {"fragments": 101, "steps": {"with a saddle": 127, "with no saddle on their lowest proposed path": 2, "with an estimated top": 4}, "layers": 12}, "how_steps_are_given": "Each functional's list is the reaction energy and the barrier (electronic, in eV), and log10 of the rate constant per second at 200, 300 and 400 °C. All are for the bare face, and count from reactants that lie apart, so crowding changes them. A rate is the constant times each reactant's coverage, and a landing's is for one site at its dose's pressure. The bonds and the prefactor are rev-vdW-DF2's, and the prefactor goes with the electronic barrier at 300 °C. The lists of fastest steps rank only scissions, chosen transfers and desorption, and not additions or most other reverse steps, which may be faster.", "cycle": {"simulation": "rev-vdW-DF2's at 400 °C", "outcome": "no growth of Ir, with solid C favoured", "route": "A closed route for one unit of film, which doesn't run at any useful rate. It's pieced together from the commonest steps in any of that simulation's cycles, with a preference for taking up a co-reactant and for ordinary by-products.", "net": {"reaction": "Ir(EtCp)(cod)(g) + 9/2 CH3CH(CH3)OH(g) → Ir(s) + 9/2 CH3C(CH3)O(g) + 15/2 C2H4(g)", "electronic energy, and free energy at 200, 300 and 400 °C with each gas at 1 bar, in eV": {"rev-vdW-DF2": [5.57, -1.02, -2.23, -3.43], "r²SCAN+rVV10": [6.2, -0.39, -1.6, -2.8], "optB88-vdW": [5.1, -1.49, -2.7, -3.9], "RPBE": [3.16, -3.43, -4.64, -5.84]}, "agreement": "The functionals agree on the sign at 300 °C, where they differ by up to 3.04 eV, or 109% of its mean size.", "by_other_methods": {"about": "Enthalpy at 298 K, partly from measurement. The gases and the solid's free atoms are in each method, in Gaussians, with rev-vdW-DF2's vibrations. The atoms condense by their elements' measured enthalpies of sublimation (CRC Handbook, 2000), and a compound forms from its elements in rev-vdW-DF2. It has no spin–orbit coupling, whose lowering of a heavy atom would put deposition further downhill. No rate or simulation uses it. Against the tabulated enthalpies of 12 reductions of gaseous halides and oxides by H₂, the mean absolute error was 0.46 eV (20% of the mean size) in ωB97M-V, 0.55 (23%) in ωB97M(2) and 0.35 (15%) in CCSD(T). So ωB97M-V missed our pass mark (0.5 eV and 15%). On the 26 reactions by which the slabs' methods were checked, the mean absolute error was 0.72 eV (21% of the mean size) in ωB97M-V, 0.85 (25%) in ωB97M(2) and 0.32 (9.4%) in CCSD(T). On the 3 that burn ligands, the mean absolute error was 1.68 eV (2.7% of the mean size) in ωB97M-V, 1.68 (2.7%) in ωB97M(2) and 0.32 (2.1%) in CCSD(T) (on the 1 that gave a value). No scored case had Rh or Ir.", "enthalpy_at_25_°C_eV": {"CCSD(T)": 5.39, "ωB97M-V": 5.19, "ωB97M(2)": 6.18}}}, "doses": [{"dose": "Ir(EtCp)(cod)", "sum": "Ir(EtCp)(cod)(g) + 27 CCHCHCCHC* → Ir(s) + 18 CCHCHC(C)CHC* + 9 CCHCHC* + 15/2 C2H4(g)", "steps": [{"step": "Ir(EtCp)(cod)(g) → Ir(EtCp)(cod)*", "rev-vdW-DF2": [-1.34, 0.0, 3.6, 3.6, 3.5], "r²SCAN+rVV10": [-1.66, 0.0, 3.6, 3.6, 3.5], "optB88-vdW": [-1.46, 0.0, 3.6, 3.6, 3.5], "RPBE": [0.24, 0.24, -4.7, -4.1, -3.6]}, {"step": "Ir(EtCp)(cod)* → Ir(cyclo[CCH2CH2CHCHCH2CH2CH])(EtCp)* + H*", "rev-vdW-DF2": [-2.6, 0.51, 9.6, 10.2, 10.7], "r²SCAN+rVV10": [-3.0, 0.4, 10.8, 11.1, 11.4], "optB88-vdW": [-2.39, 0.58, 8.9, 9.6, 10.2], "RPBE": [-0.9, 1.08, 3.6, 5.2, 6.4], "bonds_at_the_saddle": "C–H 1.68 Å", "log10_prefactor": 14.7}, {"step": "Ir(cyclo[CCH2CH2CHCHCH2CH2CH])(EtCp)* → Ir(EtCp)* + cyclo[CCH2CH2CHCHCH2CH2CH]*", "note": "Its lowest proposed path had no saddle. Any further barrier is the height of a pose on that path over the lowest one.", "rev-vdW-DF2": [0.03, 1.37, 0.2, 2.8, 4.6], "r²SCAN+rVV10": [0.0, 1.45, -0.6, 2.0, 4.0], "optB88-vdW": [0.03, 1.33, 0.7, 3.1, 4.9], "RPBE": [-0.43, 1.27, 1.3, 3.6, 5.3], "log10_prefactor": 14.8}, {"step": "cyclo[CCH2CH2CHCHCH2CH2CH]* → cyclo[CCH2CH2CHCCH2CH2CH]* + H*", "rev-vdW-DF2": [-0.47, 0.14, 12.6, 12.7, 12.7], "r²SCAN+rVV10": [-0.57, 0.07, 13.0, 13.1, 13.1], "optB88-vdW": [-0.37, 0.25, 11.4, 11.7, 11.8], "RPBE": [-0.28, 0.3, 10.9, 11.2, 11.5], "bonds_at_the_saddle": "C–H 1.40 Å", "log10_prefactor": 13.9}, {"step": "cyclo[CCH2CH2CHCCH2CH2CH]* → cyclo[CCH2CH2CHCCHCH2CH]* + H*", "rev-vdW-DF2": [-0.38, 0.32, 10.5, 11.0, 11.3], "r²SCAN+rVV10": [-0.43, 0.3, 10.7, 11.1, 11.4], "optB88-vdW": [-0.33, 0.41, 9.6, 10.2, 10.7], "RPBE": [-0.3, 0.4, 9.7, 10.3, 10.7], "bonds_at_the_saddle": "C–H 1.51 Å", "log10_prefactor": 13.8}, {"step": "cyclo[CCH2CH2CHCCHCH2CH]* → cyclo[CCCH2CH2CCHCH2CH]* + H*", "rev-vdW-DF2": [-0.29, 0.32, 10.6, 11.1, 11.4], "r²SCAN+rVV10": [-0.42, 0.21, 11.7, 12.0, 12.2], "optB88-vdW": [-0.24, 0.41, 9.7, 10.3, 10.8], "RPBE": [-0.27, 0.36, 10.2, 10.8, 11.2], "bonds_at_the_saddle": "C–H 1.46 Å", "log10_prefactor": 13.9}, {"step": "Ir(EtCp)* → Ir(cyclo[C(CHCH3)CHCHCHCH])* + H*", "rev-vdW-DF2": [0.16, 0.78, 5.8, 7.0, 7.9], "r²SCAN+rVV10": [0.04, 0.83, 5.3, 6.6, 7.5], "optB88-vdW": [0.23, 0.81, 5.5, 6.8, 7.7], "RPBE": [0.61, 0.95, 4.0, 5.5, 6.6], "bonds_at_the_saddle": "C–H 1.87 Å", "log10_prefactor": 13.9}, {"step": "cyclo[CCCH2CH2CCHCH2CH]* → cyclo[CCCH2CH2CCCH2CH]* + H*", "rev-vdW-DF2": [-0.07, 0.69, 6.9, 8.0, 8.8], "r²SCAN+rVV10": [-0.18, 0.62, 7.6, 8.6, 9.3], "optB88-vdW": [-0.02, 0.77, 6.0, 7.3, 8.2], "RPBE": [-0.04, 0.74, 6.3, 7.5, 8.4], "bonds_at_the_saddle": "C–H 1.39 Å", "log10_prefactor": 14.0}, {"step": "Ir(cyclo[C(CHCH3)CHCHCHCH])* → Ir* + cyclo[C(CHCH3)CHCHCHCH]*", "rev-vdW-DF2": [-0.03, 0.7, 2.7, 4.2], "r²SCAN+rVV10": [-0.05, 1.29, -0.6, 1.7, 3.3], "optB88-vdW": [0.04, 0.7, 2.7, 4.2], "RPBE": [0.49, 1.71, -5.0, -2.0, 0.2], "bonds_at_the_saddle": "Ir–C 2.68 Å", "log10_prefactor": 13.0}, {"step": "cyclo[CCCH2CH2CCCH2CH]* → CCH2CH2CCCH2CHC*", "rev-vdW-DF2": [-0.8, 1.03, 2.8, 4.6, 5.9], "r²SCAN+rVV10": [-0.93, 1.01, 2.9, 4.7, 6.0], "optB88-vdW": [-0.78, 1.07, 2.3, 4.3, 5.6], "RPBE": [-0.93, 1.03, 2.8, 4.6, 5.9], "bonds_at_the_saddle": "C–C 1.93 Å", "log10_prefactor": 13.6}, {"step": "CCH2CH2CCCH2CHC* → CCH2CH2CCCHCHC* + H*", "rev-vdW-DF2": [0.07, 1.09, 3.6, 5.4, 6.6], "r²SCAN+rVV10": [0.11, 1.2, 2.4, 4.3, 5.7], "optB88-vdW": [0.02, 1.11, 3.4, 5.1, 6.4], "RPBE": [0.02, 1.12, 3.2, 5.0, 6.3], "bonds_at_the_saddle": "C–H 1.46 Å", "log10_prefactor": 14.9}, {"step": "cyclo[C(CHCH3)CHCHCHCH]* → cyclo[C(CHCH2)CHCHCHCH]* + H*", "rev-vdW-DF2": [-0.11, 0.69, 6.5, 7.6, 8.4], "r²SCAN+rVV10": [-0.17, 0.67, 6.8, 7.9, 8.6], "optB88-vdW": [-0.03, 0.81, 5.4, 6.7, 7.6], "RPBE": [0.09, 0.87, 4.6, 6.1, 7.1], "bonds_at_the_saddle": "C–H 1.48 Å", "log10_prefactor": 13.7}, {"step": "cyclo[C(CHCH2)CHCHCHCH]* → cyclo[C(CHCH)CHCHCHCH]* + H*", "rev-vdW-DF2": [0.07, 0.71, 6.8, 8.0, 8.8], "r²SCAN+rVV10": [-0.05, 0.63, 7.7, 8.7, 9.4], "optB88-vdW": [0.15, 0.82, 5.6, 7.0, 7.9], "RPBE": [0.12, 0.77, 6.1, 7.4, 8.3], "bonds_at_the_saddle": "C–H 1.47 Å", "log10_prefactor": 14.2}, {"step": "CCH2CH2CCCHCHC* → CCH2CH2C* + CCHCHC*", "rev-vdW-DF2": [-0.35, 1.54, -2.4, 0.3, 2.3], "r²SCAN+rVV10": [-0.51, 1.61, -3.2, -0.3, 1.7], "optB88-vdW": [-0.17, 1.6, -3.1, -0.3, 1.8], "RPBE": [-0.23, 1.59, -3.0, -0.1, 1.9], "bonds_at_the_saddle": "C–C 1.94 Å", "log10_prefactor": 13.9}, {"step": "cyclo[C(CHCH)CHCHCHCH]* → cyclo[C(CHC)CHCHCHCH]* + H*", "rev-vdW-DF2": [0.06, 0.56, 8.6, 9.4, 10.0], "r²SCAN+rVV10": [0.03, 0.53, 8.9, 9.7, 10.3], "optB88-vdW": [0.1, 0.62, 8.0, 8.9, 9.6], "RPBE": [0.09, 0.58, 8.3, 9.2, 9.8], "bonds_at_the_saddle": "C–H 1.54 Å", "log10_prefactor": 14.3}, {"step": "cyclo[C(CHC)CHCHCHCH]* → cyclo[C(CHC)CCHCHCH]* + H*", "rev-vdW-DF2": [0.53, 1.11, 2.8, 4.6, 5.9], "r²SCAN+rVV10": [0.48, 1.11, 2.7, 4.6, 5.9], "optB88-vdW": [0.61, 1.22, 1.5, 3.6, 5.0], "RPBE": [0.58, 1.19, 1.9, 3.9, 5.3], "bonds_at_the_saddle": "C–H 1.56 Å", "log10_prefactor": 14.3}, {"step": "cyclo[C(CHC)CCHCHCH]* → cyclo[C(CHC)CCCHCH]* + H*", "rev-vdW-DF2": [0.47, 1.09, 3.6, 5.5, 6.9], "r²SCAN+rVV10": [0.55, 1.16, 3.0, 5.0, 6.4], "optB88-vdW": [0.32, 1.01, 4.5, 6.3, 7.5], "RPBE": [0.08, 0.84, 6.3, 7.8, 8.8], "bonds_at_the_saddle": "C–H 1.49 Å", "log10_prefactor": 15.2}, {"step": "cyclo[C(CHC)CCCHCH]* → CCHCHC(C)CHC*", "note": "Its top is the highest of several saddles.", "rev-vdW-DF2": [-0.96, 0.18, 11.5, 11.8, 12.0], "r²SCAN+rVV10": [-1.16, 0.16, 11.7, 11.9, 12.1], "optB88-vdW": [-0.8, 0.26, 10.6, 11.0, 11.3], "RPBE": [-0.69, 0.26, 10.6, 11.0, 11.3], "bonds_at_the_saddle": "C–C 1.81 Å", "log10_prefactor": 13.3}, {"step": "CCHCHCCHC* → CHCCHCHC* + C*", "times": "10", "rev-vdW-DF2": [0.17, 1.29, -0.2, 2.1, 3.8], "r²SCAN+rVV10": [0.1, 1.31, -0.5, 1.9, 3.6], "optB88-vdW": [0.2, 1.27, -0.1, 2.2, 3.9], "RPBE": [0.21, 1.31, -0.4, 1.9, 3.6], "bonds_at_the_saddle": "C–C 2.23 Å", "log10_prefactor": 13.4}, {"step": "CHCCHCHC* → CCHCHC* + CH*", "times": "10", "note": "Its lowest proposed path had no saddle. Any further barrier is the height of a pose on that path over the lowest one.", "rev-vdW-DF2": [-0.46, 3.3, 4.9, 6.1], "r²SCAN+rVV10": [-0.66, 0.95, 3.2, 4.9, 6.1], "optB88-vdW": [-0.28, 0.99, 2.8, 4.5, 5.8], "RPBE": [-0.27, 0.98, 2.9, 4.6, 5.8], "log10_prefactor": 13.2}, {"step": "CCH2CH2C* → 2 CH2C*", "rev-vdW-DF2": [0.07, 1.54, -1.3, 1.5, 3.4], "r²SCAN+rVV10": [-0.09, 1.64, -2.3, 0.6, 2.6], "optB88-vdW": [0.09, 1.48, -0.7, 1.9, 3.8], "RPBE": [0.15, 1.57, -1.6, 1.2, 3.1], "bonds_at_the_saddle": "C–C 2.67 Å", "log10_prefactor": 15.0}, {"step": "CCHCHC* → CHCHC* + C*", "times": "2", "rev-vdW-DF2": [0.53, 1.65, -3.9, -0.9, 1.2], "r²SCAN+rVV10": [0.42, 1.69, -4.3, -1.3, 0.9], "optB88-vdW": [0.54, 1.65, -4.0, -0.9, 1.2], "RPBE": [0.57, 1.69, -4.3, -1.2, 0.9], "bonds_at_the_saddle": "C–C 2.13 Å", "log10_prefactor": 13.6}, {"step": "CHCHC* → CHC* + CH*", "times": "2", "rev-vdW-DF2": [0.0, 1.27, 0.6, 2.9, 4.5], "r²SCAN+rVV10": [-0.08, 1.32, 0.2, 2.5, 4.1], "optB88-vdW": [0.05, 1.3, 0.4, 2.7, 4.3], "RPBE": [0.01, 1.29, 0.5, 2.8, 4.4], "bonds_at_the_saddle": "C–C 2.00 Å", "log10_prefactor": 14.1}, {"step": "CH* → C* + H*", "times": "5", "rev-vdW-DF2": [0.47, 1.1, 2.6, 4.5, 5.8], "r²SCAN+rVV10": [0.37, 1.05, 3.2, 4.9, 6.2], "optB88-vdW": [0.5, 1.9, 3.9, 5.3], "RPBE": [0.54, 1.9, 3.9, 5.3], "bonds_at_the_saddle": "C–H 1.53 Å", "log10_prefactor": 14.2}, {"step": "CCHCHCCHC* + C* → CCHCHC(C)CHC*", "times": "17", "rev-vdW-DF2": [-0.07, 1.39, -2.1, 0.5, 2.3], "r²SCAN+rVV10": [0.01, 1.43, -2.6, 0.1, 1.9], "optB88-vdW": [-0.04, 1.46, -2.8, -0.1, 1.8], "RPBE": [-0.05, 1.56, -3.9, -1.1, 1.0], "bonds_at_the_saddle": "C–C 2.71 Å", "log10_prefactor": 12.7}, {"step": "CHC* + H* → CH2C*", "times": "2", "rev-vdW-DF2": [-0.66, 0.78, 5.0, 6.4, 7.3], "r²SCAN+rVV10": [-0.58, 0.89, 3.8, 5.4, 6.5], "optB88-vdW": [-0.72, 0.78, 4.9, 6.3, 7.3], "RPBE": [-0.75, 0.8, 4.7, 6.1, 7.1], "bonds_at_the_saddle": "C–H 1.60 Å", "log10_prefactor": 13.2}, {"step": "CH2C* + H* → CH2CH*", "times": "4", "rev-vdW-DF2": [0.45, 0.62, 6.2, 7.3, 8.1], "r²SCAN+rVV10": [0.6, 0.64, 5.5, 6.8, 7.7], "optB88-vdW": [0.39, 0.65, 6.0, 7.1, 8.0], "RPBE": [0.42, 0.62, 6.3, 7.4, 8.2], "bonds_at_the_saddle": "C–H 1.39 Å", "log10_prefactor": 12.8}, {"step": "2 CH* → C2H2*", "times": "7/2", "rev-vdW-DF2": [0.63, 1.26, -0.6, 1.8, 3.5], "r²SCAN+rVV10": [0.71, 1.31, -1.2, 1.3, 3.0], "optB88-vdW": [0.56, 1.23, -0.3, 2.0, 3.6], "RPBE": [0.58, 1.23, -0.3, 2.0, 3.6], "bonds_at_the_saddle": "C–C 2.33 Å", "log10_prefactor": 12.9}, {"step": "C2H2* + H* → CH2CH*", "times": "7/2", "rev-vdW-DF2": [0.35, 0.67, 5.7, 6.9, 7.8], "r²SCAN+rVV10": [0.48, 0.69, 5.4, 6.7, 7.6], "optB88-vdW": [0.29, 0.71, 5.3, 6.6, 7.5], "RPBE": [0.29, 0.67, 5.7, 6.9, 7.8], "bonds_at_the_saddle": "C–H 1.37 Å", "log10_prefactor": 12.8}, {"step": "CH2CH* + H* → C2H4*", "times": "15/2", "rev-vdW-DF2": [0.17, 0.45, 8.0, 8.8, 9.4], "r²SCAN+rVV10": [0.25, 0.45, 8.0, 8.8, 9.4], "optB88-vdW": [0.08, 0.48, 7.6, 8.5, 9.2], "RPBE": [0.06, 0.45, 8.0, 8.8, 9.4], "bonds_at_the_saddle": "C–H 1.48 Å", "log10_prefactor": 12.7}, {"step": "C2H4* → C2H4(g)", "times": "15/2", "rev-vdW-DF2": [1.39, 1.39, 2.7, 5.1, 6.8], "r²SCAN+rVV10": [1.6, 1.6, 0.4, 3.2, 5.2], "optB88-vdW": [1.35, 1.35, 3.1, 5.5, 7.1], "RPBE": [0.61, 0.61, 11.0, 12.0, 12.7], "log10_prefactor": 17.3}, {"step": "Ir* → Ir(s)", "reaction_energy_eV": {"rev-vdW-DF2": -1.83, "r²SCAN+rVV10": -1.93, "optB88-vdW": -1.73, "RPBE": -1.72}}]}, {"dose": "CH3CH(CH3)OH", "sum": "18 CCHCHC(C)CHC* + 9/2 CH3CH(CH3)OH(g) + 9 CCHCHC* → 9/2 CH3C(CH3)O(g) + 27 CCHCHCCHC*", "steps": [{"step": "CCHCHC(C)CHC* → CCHCHCCHC* + C*", "times": "18", "rev-vdW-DF2": [0.07, 1.46, -2.2, 0.4, 2.3], "r²SCAN+rVV10": [-0.01, 1.42, -1.8, 0.8, 2.6], "optB88-vdW": [0.04, 1.51, -2.7, 0.1, 2.0], "RPBE": [0.05, 1.61, -3.8, -0.9, 1.2], "bonds_at_the_saddle": "C–C 2.71 Å", "log10_prefactor": 13.3}, {"step": "CH3CH(CH3)OH(g) → CH3CH(CH3)OH*", "times": "9/2", "rev-vdW-DF2": [-0.86, 0.0, 5.0, 5.0, 4.9], "r²SCAN+rVV10": [-1.09, 0.0, 5.0, 5.0, 4.9], "optB88-vdW": [-0.91, 0.0, 5.0, 5.0, 4.9], "RPBE": [0.03, 0.03, 0.3, 0.6, 0.8]}, {"step": "CH3CH(CH3)OH* → CH3CH(CH3)O* + H*", "times": "9/2", "rev-vdW-DF2": [0.05, 0.71, 7.0, 8.0, 8.6], "r²SCAN+rVV10": [-0.05, 0.75, 6.6, 7.6, 8.3], "optB88-vdW": [0.05, 0.75, 6.6, 7.6, 8.3], "RPBE": [0.33, 0.9, 5.0, 6.3, 7.2], "bonds_at_the_saddle": "O–H 1.46 Å", "log10_prefactor": 14.2}, {"step": "CH3CH(CH3)O* → CH3C(CH3)O* + H*", "times": "9/2", "rev-vdW-DF2": [-0.27, 0.25, 12.0, 12.2, 12.4], "r²SCAN+rVV10": [-0.34, 0.25, 12.0, 12.2, 12.4], "optB88-vdW": [-0.19, 0.28, 11.7, 11.9, 12.1], "RPBE": [-0.04, 0.2, 12.5, 12.6, 12.7], "bonds_at_the_saddle": "C–H 1.54 Å", "log10_prefactor": 14.4}, {"step": "CH3C(CH3)O* → CH3C(CH3)O(g)", "times": "9/2", "rev-vdW-DF2": [0.82, 0.82, 10.6, 12.0, 13.0], "r²SCAN+rVV10": [1.09, 1.09, 7.7, 9.6, 10.9], "optB88-vdW": [0.81, 0.81, 10.7, 12.1, 13.0], "RPBE": [-0.49, 0.0, 13.0, 13.1, 13.1], "log10_prefactor": 19.2}, {"step": "C* + H* → CH*", "times": "9", "rev-vdW-DF2": [-0.47, 0.63, 6.5, 7.6, 8.4], "r²SCAN+rVV10": [-0.37, 0.68, 6.0, 7.2, 8.1], "optB88-vdW": [-0.5, 0.66, 6.2, 7.3, 8.2], "RPBE": [-0.54, 0.62, 6.6, 7.7, 8.5], "bonds_at_the_saddle": "C–H 1.53 Å", "log10_prefactor": 13.2}, {"step": "CCHCHC* + CH* → CHCCHCHC*", "times": "9", "note": "Its lowest proposed path had no saddle. Any further barrier is the height of a pose on that path over the lowest one.", "rev-vdW-DF2": [0.46, -1.8, 0.8, 2.7], "r²SCAN+rVV10": [0.66, 1.61, -4.1, -1.0, 1.1], "optB88-vdW": [0.28, 1.27, -0.4, 2.0, 3.6], "RPBE": [0.27, 1.25, -0.3, 2.1, 3.7], "log10_prefactor": 13.1}, {"step": "CHCCHCHC* + C* → CCHCHCCHC*", "times": "9", "rev-vdW-DF2": [-0.17, 1.11, 1.1, 3.2, 4.6], "r²SCAN+rVV10": [-0.1, 1.21, 0.0, 2.3, 3.9], "optB88-vdW": [-0.2, 1.07, 1.6, 3.5, 4.9], "RPBE": [-0.21, 1.1, 1.3, 3.3, 4.8], "bonds_at_the_saddle": "C–C 2.23 Å", "log10_prefactor": 13.0}]}]}, "competing_reactions": {"fastest_steps_of_each_reactant_and_ligand": {"Ir(EtCp)(cod)*": [{"step": "Ir(EtCp)(cod)* → Ir(cyclo[CCH2CH2CHCHCH2CH2CH])(EtCp)* + H*", "values": "as above"}, {"step": "Ir(EtCp)(cod)* → Ir(cyclo[C(CHCH3)CHCHCHCH])(cod)* + H*", "rev-vdW-DF2": [-2.92, 0.54, 8.8, 9.5, 9.9], "r²SCAN+rVV10": [-3.35, 0.43, 10.0, 10.4, 10.8], "optB88-vdW": [-2.7, 0.67, 7.4, 8.3, 9.0], "RPBE": [-1.21, 1.11, 2.7, 4.4, 5.7], "bonds_at_the_saddle": "C–H 1.53 Å", "log10_prefactor": 14.2}, {"step": "Ir(EtCp)(cod)* → Ir(EtCp)(cod)(g)", "rev-vdW-DF2": [1.34, 1.34, 4.5, 6.8, 8.4], "r²SCAN+rVV10": [1.66, 1.66, 1.1, 4.0, 6.0], "optB88-vdW": [1.46, 1.46, 3.2, 5.7, 7.5], "RPBE": [-0.24, 0.0, 13.0, 13.1, 13.1], "log10_prefactor": 18.6}], "CH3CH(CH3)OH*": [{"step": "CH3CH(CH3)OH* → CH3CH(CH3)OH(g)", "rev-vdW-DF2": [0.86, 0.86, 8.1, 9.6, 10.6], "r²SCAN+rVV10": [1.09, 1.09, 5.7, 7.6, 8.9], "optB88-vdW": [0.91, 0.91, 7.6, 9.1, 10.2], "RPBE": [-0.03, 0.0, 13.0, 13.1, 13.1], "log10_prefactor": 17.2}, {"step": "CH3CH(CH3)OH* → CH3CH(CH3)O* + H*", "values": "as above"}, {"step": "CH3CH(CH3)OH* → CH3C(CH3)OH* + H*", "rev-vdW-DF2": [-0.17, 0.8, 6.6, 7.8, 8.7], "r²SCAN+rVV10": [-0.3, 0.85, 6.1, 7.4, 8.4], "optB88-vdW": [-0.1, 0.86, 5.9, 7.3, 8.3], "RPBE": [0.25, 5.1, 6.6, 7.7], "bonds_at_the_saddle": "C–H 1.86 Å", "log10_prefactor": 14.9}], "(EtCp)*": [{"step": "(EtCp)* → cyclo[C(CHCH3)CHCHCHCH]* + H*", "rev-vdW-DF2": [-0.56, 0.42, 9.7, 10.3, 10.8], "r²SCAN+rVV10": [-0.69, 0.35, 10.5, 10.9, 11.3], "optB88-vdW": [-0.5, 0.51, 8.7, 9.5, 10.0], "RPBE": [-0.36, 0.56, 8.2, 9.0, 9.7], "bonds_at_the_saddle": "C–H 1.39 Å", "log10_prefactor": 14.0}], "cod*": [{"step": "cod* → cyclo[CCH2CH2CHCHCH2CH2CH]* + H*", "rev-vdW-DF2": [-0.43, 0.13, 12.6, 12.6, 12.6], "r²SCAN+rVV10": [-0.46, 0.09, 13.0, 12.9, 12.9], "optB88-vdW": [-0.35, 0.25, 11.3, 11.5, 11.7], "RPBE": [-0.35, 0.22, 11.5, 11.8, 11.9], "bonds_at_the_saddle": "C–H 1.46 Å", "log10_prefactor": 13.7}, {"step": "cod* → cod(g)", "rev-vdW-DF2": [2.07, 2.07, -2.9, 0.9, 3.6], "r²SCAN+rVV10": [2.54, 2.54, -7.9, -3.2, 0.1], "optB88-vdW": [1.95, 1.95, -1.6, 2.0, 4.5], "RPBE": [-0.05, 0.0, 13.0, 13.1, 13.1], "log10_prefactor": 19.2}]}, "the_precursor_alone": {"about": "One dose and purge of the precursor on the clean face at 400 °C, in rev-vdW-DF2's simulation.", "gases_given_off_less_taken_up_per_nm2": {"H2(g)": 8.6, "Ir(EtCp)(cod)(g)": -1.3}, "left_on_each_nm2": {"CCHCHC*": 2.1, "CCHCHCCHC*": 1.3, "CCHCHC(C)CHC*": 0.38}, "one_of_its_routes": "Ir(EtCp)(cod)(g) → Ir(s) + CCHCHC(C)CHC* + 2 CCHCHC* + 7 H2(g)", "steps": [{"step": "Ir(EtCp)(cod)(g) → Ir(EtCp)(cod)*", "values": "as above"}, {"step": "Ir(EtCp)(cod)* → Ir(cyclo[CCH2CH2CHCHCH2CH2CH])(EtCp)* + H*", "values": "as above"}, {"step": "Ir(cyclo[CCH2CH2CHCHCH2CH2CH])(EtCp)* → Ir(EtCp)* + cyclo[CCH2CH2CHCHCH2CH2CH]*", "values": "as above"}, {"step": "cyclo[CCH2CH2CHCHCH2CH2CH]* → cyclo[CCH2CH2CHCCH2CH2CH]* + H*", "values": "as above"}, {"step": "cyclo[CCH2CH2CHCCH2CH2CH]* → cyclo[CCH2CH2CHCCHCH2CH]* + H*", "values": "as above"}, {"step": "cyclo[CCH2CH2CHCCHCH2CH]* → cyclo[CCCH2CH2CCHCH2CH]* + H*", "values": "as above"}, {"step": "Ir(EtCp)* → Ir(cyclo[C(CHCH3)CHCHCHCH])* + H*", "values": "as above"}, {"step": "cyclo[CCCH2CH2CCHCH2CH]* → cyclo[CCCH2CH2CCCH2CH]* + H*", "values": "as above"}, {"step": "Ir(cyclo[C(CHCH3)CHCHCHCH])* → Ir* + cyclo[C(CHCH3)CHCHCHCH]*", "values": "as above"}, {"step": "cyclo[CCCH2CH2CCCH2CH]* → CCH2CH2CCCH2CHC*", "values": "as above"}, {"step": "CCH2CH2CCCH2CHC* → CCH2CH2CCCHCHC* + H*", "values": "as above"}, {"step": "cyclo[C(CHCH3)CHCHCHCH]* → cyclo[C(CHCH2)CHCHCHCH]* + H*", "values": "as above"}, {"step": "cyclo[C(CHCH2)CHCHCHCH]* → cyclo[C(CHCH)CHCHCHCH]* + H*", "values": "as above"}, {"step": "CCH2CH2CCCHCHC* → CCH2CH2C* + CCHCHC*", "values": "as above"}, {"step": "cyclo[C(CHCH)CHCHCHCH]* → cyclo[C(CHC)CHCHCHCH]* + H*", "values": "as above"}, {"step": "cyclo[C(CHC)CHCHCHCH]* → cyclo[C(CHC)CCHCHCH]* + H*", "values": "as above"}, {"step": "cyclo[C(CHC)CCHCHCH]* → cyclo[C(CHC)CCCHCH]* + H*", "values": "as above"}, {"step": "cyclo[C(CHC)CCCHCH]* → CCHCHC(C)CHC*", "values": "as above"}, {"step": "CCH2CH2C* → CCH2CHC* + H*", "rev-vdW-DF2": [0.28, 0.99, 3.7, 5.4, 6.5], "r²SCAN+rVV10": [0.16, 0.93, 4.4, 5.9, 6.9], "optB88-vdW": [0.35, 1.08, 2.8, 4.6, 5.9], "RPBE": [0.43, 1.15, 2.1, 4.0, 5.3], "bonds_at_the_saddle": "C–H 1.63 Å", "log10_prefactor": 14.1}, {"step": "CCH2CHC* → CCHCHC* + H*", "rev-vdW-DF2": [-0.14, 0.8, 5.8, 7.1, 8.0], "r²SCAN+rVV10": [-0.23, 0.75, 6.4, 7.6, 8.4], "optB88-vdW": [-0.08, 0.9, 4.8, 6.2, 7.3], "RPBE": [-0.02, 0.93, 4.5, 6.0, 7.0], "bonds_at_the_saddle": "C–H 1.47 Å", "log10_prefactor": 14.1}, {"step": "2 H* → H2*", "times": "7", "rev-vdW-DF2": [0.96, 1.01, 4.0, 6.0, 7.3], "r²SCAN+rVV10": [1.18, 1.19, 2.2, 4.4, 6.0], "optB88-vdW": [0.88, 0.95, 4.7, 6.5, 7.8], "RPBE": [0.77, 0.93, 4.9, 6.7, 7.9], "bonds_at_the_saddle": "H–H 0.76 Å", "log10_prefactor": 14.9}, {"step": "H2* → H2(g)", "times": "7", "rev-vdW-DF2": [0.05, 0.05, 11.1, 11.0, 11.0], "r²SCAN+rVV10": [0.06, 0.06, 11.0, 10.9, 10.9], "optB88-vdW": [0.06, 0.06, 11.0, 10.9, 10.9], "RPBE": [-0.02, 0.0, 11.8, 11.6, 11.5], "log10_prefactor": 11.4}, {"step": "Ir* → Ir(s)", "values": "as above"}]}, "by_thermodynamics": {"about": "Each reactant's most favourable overall reaction by itself or with the film, whatever its rate, among the calculated solids and this network's gases, by rev-vdW-DF2's free energy at 300 °C.", "Ir(EtCp)(cod)": {"reaction": "Ir(EtCp)(cod)(g) → Ir(s) + 39/4 C(s) + 21/4 CH4(g)", "electronic energy, and free energy at 200, 300 and 400 °C with each gas at 1 bar, in eV": {"rev-vdW-DF2": [-5.79, -8.85, -9.42, -9.96], "r²SCAN+rVV10": [-5.97, -9.03, -9.59, -10.14], "optB88-vdW": [-5.98, -9.04, -9.61, -10.15], "RPBE": [-5.19, -8.25, -8.82, -9.37]}, "agreement": "The functionals agree on the sign at 300 °C, where they differ by up to 0.79 eV, or 8% of its mean size."}, "CH3CH(CH3)OH": {"reaction": "CH3CH(CH3)OH(g) → 1/2 C(s) + 1/2 CO2(g) + 2 CH4(g)", "electronic energy, and free energy at 200, 300 and 400 °C with each gas at 1 bar, in eV": {"rev-vdW-DF2": [-0.65, -1.7, -1.89, -2.07], "r²SCAN+rVV10": [-0.63, -1.68, -1.87, -2.05], "optB88-vdW": [-0.7, -1.75, -1.94, -2.12], "RPBE": [-1.99, -2.18, -2.36]}}}, "decomposition_in_the_gas": {"method": "Single points in Gaussian bases in our DFT code, on PBE0-D3(BJ) structures, for the single steps that a search with the learned potential OrbMol-v2 found likeliest. Saddles have transition-state theory's rates, and bonds that break without one a ceiling, from rejoining at every collision. The rates are for 10 Pa of the vapour in 100 Pa of N2, and are forward ones alone, so less is lost where the products rejoin. Surfaces, chains and routes of several steps aren't counted, and can be far faster. Against 5 measured rates of silanes' and aluminium alkyls' eliminations at high pressure, the rates were off by a mean factor of 18.1 in ωB97M-V, 19.8 in PBE0-D3(BJ) and 86.0 in r²SCAN-D4. As free-energy barriers, in ωB97M-V, 8 differences between them of over 0.2 eV (0.68 on average) were 29% off, and 100% had the right sign. So ωB97M-V missed our pass mark (tenfold, with differences under 50% off and 85% right in sign). No transition metal's rate was checked, nor the slowing at low pressure. These rates aren't in the simulation.", "Ir(EtCp)(cod)": {"fastest_at_400_°C": "Ir(EtCp)(cod) → Ir(cyclo[C(CH2)CHCHCHCH])(cod) + CH3", "doubts": ["A cyclic diene can pass its hydrogens to the metal and on to another ligand, or lose them as H2, in several steps, which the total lacks."], "log10 of a ceiling on the calculated channels' forward rate per second at 200, 300 and 400 °C": {"ωB97M-V": [-18.6, -12.0, -7.3], "PBE0-D3(BJ)": [-16.9, -10.6, -6.1], "r²SCAN-D4": [-13.4, -7.7, -3.7], "ωB97M(2)": [-18.9, -12.2, -7.5]}}, "CH3CH(CH3)OH": {"fastest_at_400_°C": "CH3CH(CH3)OH → CH3CHCH2 + H2O", "log10 of the calculated channels' forward rate per second at 200, 300 and 400 °C": {"ωB97M-V": [-16.1, -10.9, -7.3], "PBE0-D3(BJ)": [-15.7, -10.5, -6.9], "r²SCAN-D4": [-14.0, -9.2, -5.6], "ωB97M(2)": [-16.6, -11.3, -7.6], "CCSD(T)": [-16.9, -11.6, -7.8]}}}}, "simulated_growth": {"about": "Simulated every 25 °C. Growth is the metal's atoms a nm² in the last cycle, and counts from 0.15. It's unlimited, as in chemical vapour deposition, if it's over 30 or if a dose of the precursor by itself still deposits over a quarter as much after 200 to 1,900 s of it, on the shared steps, which lack any traps or routes that this cycle's add. That deposit may then still be changing, by tenfold or more. What one reactant deposits otherwise is named at about that share, and etching is a net loss of the metal. Such rates assume an endless supply of gas. Self-limited growth needn't be saturated, since the cycle may clear the residues that stop a reactant by itself. A window is where growth is self-limited, the metal's share of the deposit is within 9 at.% of the film's, the precursor doesn't go on depositing with its residues, and no foreign solid is named. One is named only if it's favoured at the end of every dose (in unlimited growth, of the precursor's), among the elements and the incomplete set of compounds, nearly all binary, that were calculated. The face also has to hold over one atom a nm² of each of its foreign elements, even if only in whole ligands, so a solid may be favoured within a window too. Of several, the one that gains most for each of its atoms is named, though another may be more stable. Where the cycles swing, and no solid passes that test in all of them, one that passes it in over half of them is named. All four functionals put every checked deposition from a halide, a carbonyl or RuO4 too far uphill, by about half of its enthalpy's mean size, so a lack of growth, or etching, may be false even where they agree.", "doubt": "The precursor's carbon has no sink in the model's main runs, so any that stays shuts the face, and limits the growth by assumption. A lack of deposition by the precursor alone, or a window's upper end, is therefore no sign that it's stable. In the other limit, if its carbon can also become graphite with no barrier, which may be too easy, the precursor alone first goes on depositing at 350 °C in rev-vdW-DF2. Only bare C atoms and chains become graphite, so any other fragments can jam the face, and delay that by over 100 K.", "rev-vdW-DF2": {"outcomes": {"50 to 650 °C": "no growth of Ir, with solid C favoured"}, "°C": [100, 150, 200, 250, 300, 350, 400], "Ir in a cycle": [0, 0, 0, 0, 0, 0, 0], "Ir from the precursor alone, with no sink for its carbon": [0, 0, 0, 0, 0, 0, 0], "Ir from the precursor alone, if its residues can form solids, and its carbon graphite, with no barrier": [0, 0, 0, 0, 0, 0.86, 2.1], "C left in broken ligands by its first dose": [12, 14, 20, 20, 20, 20, 19], "at_400_°C_where_the_cycles_give_no_growth": {"left_on_each_nm2": {"CCHCHC*": 2.0, "CCHCHCCHC*": 1.9, "CCHCHC(C)CHC*": 0.075}, "most_limiting_step": "The face is still slowly filling with C, of which the doses remove less than they bring."}}, "r²SCAN+rVV10": {"outcomes": {"50 to 650 °C": "no growth of Ir, with solid C favoured"}, "°C": [100, 150, 200, 250, 300, 350, 400], "Ir in a cycle": [0, 0, 0, 0, 0, 0, 0], "Ir from the precursor alone, with no sink for its carbon": [0, 0.015, 0, 0, 0, 0, 0], "Ir from the precursor alone, if its residues can form solids, and its carbon graphite, with no barrier": [0, 0.015, 0, 0, 0, 0, 0], "where_the_layer_swings_from_cycle_to_cycle_so_that_the_last_ones'_mean_is_given": "650 °C", "C left in broken ligands by its first dose": [12, 12, 19, 21, 21, 21, 20], "at_400_°C_where_the_cycles_give_no_growth": {"left_on_each_nm2": {"CCHCHCCHC*": 2.0, "CCHCHC*": 1.9, "CCH2CH2CCCHCHC*": 0.091}}}, "optB88-vdW": {"outcomes": {"50 to 650 °C": "no growth of Ir, with solid C favoured"}, "°C": [100, 150, 200, 250, 300, 350, 400], "Ir in a cycle": [0.0062, 0, 0, 0, 0, 0, 0], "Ir from the precursor alone, with no sink for its carbon": [0, 0, 0, 0, 0, 0, 0], "Ir from the precursor alone, if its residues can form solids, and its carbon graphite, with no barrier": [0, 0, 0, 0, 0, 1.9], "C left in broken ligands by its first dose": [11, 15, 21, 21, 21, 21, 20], "at_400_°C_where_the_cycles_give_no_growth": {"left_on_each_nm2": {"CCHCHCCHC*": 2.0, "CCHCHC*": 1.7, "CCH2CH2CCCHCHC*": 0.13}}}, "RPBE": {"outcomes": {"50 to 650 °C": "no growth of Ir"}, "°C": [100, 150, 200, 250, 300, 350, 400], "Ir in a cycle": [0, 0, 0, 0, 0, 0, 0], "Ir from the precursor alone, with no sink for its carbon": [0, 0, 0, 0, 0, 0, 0], "Ir from the precursor alone, if its residues can form solids, and its carbon graphite, with no barrier": [0, 0, 0, 0, 0, 0, 0], "C left in broken ligands by its first dose": [0, 0, 0, 0, 0, 0, 0], "at_400_°C_where_the_cycles_give_no_growth": {"left_on_each_nm2": {}}}, "rev-vdW-DF2, if every adsorbate crowds every other": {"50 to 650 °C": "no growth of Ir, with solid C favoured"}}, "one_simulated_cycle": {"about": "Cycle 100 of rev-vdW-DF2's simulation at 400 °C, on each nm². Only the largest amounts are given.", "doses": [{"dose": "Ir(EtCp)(cod)", "gases_given_off_less_taken_up": {}, "left_after_its_purge": {"CCHCHC*": 2.0, "CCHCHCCHC*": 1.9, "CCHCHC(C)CHC*": 0.075}}, {"dose": "CH3CH(CH3)OH", "gases_given_off_less_taken_up": {}, "left_after_its_purge": {"CCHCHC*": 2.0, "CCHCHCCHC*": 1.9, "CCHCHC(C)CHC*": 0.075}}]}, "simulated_window_up_to_400_°C": {"rev-vdW-DF2": "none", "r²SCAN+rVV10": "none", "optB88-vdW": "none", "RPBE": "none", "agreement": "No functional has one.", "rev-vdW-DF2, if every adsorbate crowds every other": "none"}}